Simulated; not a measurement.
{"formula": "OsO3F2", "space_group": "P2_1/c", "property": "electric field gradients and quadrupole couplings", "method": {"name": "r²SCAN+rVV10", "program": "dft", "known_error": "These runs use's own PAW data, which differ from the ground state's."}, "notes": ["The gradients are for atoms at rest. Vzz is the tensor's principal value of largest size. A coupling is the size of eQVzz/h, for the isotope's tabulated quadrupole moment Q (Stone, IAEA, INDC(NDS)-0833, 2021). A site's number counts its element's sites in the structure's order.", "Spin–orbit coupling is left out, which can move the gradients at and beside Os. In our tests it moved some heavy elements' by next to nothing, and Bi's in Bi₂Se₃ by over half.", "We haven't compared a gradient at Os with measurement, so the known error doesn't cover it.", "The remaining notes are on the crystal's structure and ground state.", "The gap in r²SCAN+rVV10 is typically 20 to 30% too narrow, by our tests."], "structure": {"cell": {"a": 5.323, "b": 4.856, "c": 11.942, "beta": 98.97}, "sites": [["Os", "4e", 0.1982, 0.2219, 0.3664], ["O", "4e", 0.2453, 0.096, 0.9878], ["O", "4e", 0.3401, 0.581, 0.9044], ["O", "4e", 0.4033, 0.1305, 0.7903], ["F", "4e", 0.0481, 0.043, 0.2082], ["F", "4e", 0.1305, 0.6069, 0.1134]], "relaxed_in": "r²SCAN+rVV10", "starting_structure": "a calculated one from the Materials Project"}, "values": {"sites": {"Os": {"Vzz_1e21_V_per_m2": -37.2, "asymmetry": 0.38, "Vzz_axis": "towards a neighbouring O", "isotope": "189Os", "quadrupole_coupling_size_MHz": 774, "highest_NQR_line_MHz": 396}, "O1": {"Vzz_1e21_V_per_m2": -3.74, "asymmetry": 0.47, "isotope": "17O", "quadrupole_coupling_size_MHz": 2.31, "highest_NQR_line_MHz": 0.667}, "O2": {"Vzz_1e21_V_per_m2": -3.95, "asymmetry": 0.23, "isotope": "17O", "quadrupole_coupling_size_MHz": 2.44, "highest_NQR_line_MHz": 0.725}, "O3": {"Vzz_1e21_V_per_m2": 4.71, "asymmetry": 0.49, "isotope": "17O", "quadrupole_coupling_size_MHz": 2.91, "highest_NQR_line_MHz": 0.838}, "F1": {"Vzz_1e21_V_per_m2": 15.8, "asymmetry": 0.29}, "F2": {"Vzz_1e21_V_per_m2": 14.4, "asymmetry": 0.06}}}, "ground_state": {"method": "r²SCAN+rVV10", "program": "dft", "energy_above_hull_meV_per_atom": 0, "magnetic_order": "none"}, "notes_on_the_results": {"notes": ["By Löwdin's projections in the DFT code, Os's d orbitals hold 5.30 electrons, and dxy + dx²−y² − (dxz + dyz)/2 − dz² is 0.00, with z along the axis of Vzz. These counts move charge from anions to cations, so they compare only between sites with like neighbours, and to about 0.03 electron. A positive imbalance makes Vzz more positive, but uneven p orbitals, which aren't counted, often outweigh it."]}, "run_times": {"this_property": ["r²SCAN+rVV10 single point with electric field gradients (24 atoms, 120 k-points): 46 s on 4 vCPUs (Intel Xeon).", "r²SCAN+rVV10 single point (24 atoms, 120 k-points): 15 s on 16 vCPUs (AMD EPYC).", "Together these used 7.1 vCPU-minutes."]}}